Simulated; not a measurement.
{"formula": "La3RhAg", "space_group": "P-1", "property": "Bader charges", "method": {"name": "r²SCAN, with Bader's analysis of the density", "program": "our DFT code", "known_error": "In our tests on over 100 crystals, our DFT code's and VASP's mean charges of an element differed by 0.01 e in the median, and by about 0.3 e at most, in perchlorates, where our DFT code's match a calculation with all the electrons."}, "notes": ["Sites are numbered by element in the order of the structure's list, and are given only where an element's atoms differ by 0.05 e or more.", "A Bader charge is not an oxidation state: in a salt it's usually smaller, and in an alloy it also counts how the atoms share the space.", "Our own script averages the atoms' charges, and gives any maximum of the density on a bond between two like atoms of a non-metal or metalloid to those atoms.", "Electrons between the atoms, as in an electride, count as an atom's unless the density has a maximum there."], "caution": "The crystal's structure or ground state is in some doubt; see the notes after the results.", "structure": {"cell": {"a": 5.891, "b": 6.962, "c": 8.609, "alpha": 100.31, "beta": 103.86, "gamma": 115.6}, "sites": [["La", "2i", 0.0578, 0.1993, 0.3299], ["La", "2i", 0.2921, 0.8385, 0.1276], ["La", "2i", 0.3519, 0.472, 0.768], ["Rh", "2i", 0.2381, 0.1614, 0.9662], ["Ag", "2i", 0.3599, 0.7618, 0.4865]], "relaxed_in": "r²SCAN", "starting_structure": "a calculated one from the Alexandria database"}, "values": {"mean_charges_e": {"La": 1.05, "Rh": -1.76, "Ag": -1.39}, "charges_of_unlike_sites_e": {"La1": 1.06, "La2": 1.14, "La3": 0.96}, "mean_basin_volumes_Å3": {"La": 27.7, "Rh": 28.9, "Ag": 34.4}}, "ground_state": {"method": "r²SCAN", "program": "our DFT code", "energy_above_hull_meV_per_atom": 39, "magnetic_order": "none"}, "notes_on_the_results": {"notes": ["The remaining notes are on the crystal's structure and ground state.", "Another structure of this formula, one built by analogy with a form of La₃RhSn, in space group Pnma, lies 32 meV per atom below the crystal."]}, "run_times": {"this_property": ["Our DFT code, r²SCAN single point with Bader charges (10 atoms, 336 k-points): 39 s on 16 vCPUs (Intel Xeon)."]}}